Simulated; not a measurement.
{"formula": "NaBa4Al2B8O18Br3", "space_group": "P4_2nm", "property": "refractive index and optical absorption", "method": {"name": "r²SCAN by independent particles, moved to HSE06's gap, without excitons, local fields, phonons or spin–orbit coupling", "program": "dft", "known_error": "In our tests on 54 crystals with direct gaps over 1.2 eV, it missed the refractive index measured below the gap by 3% on average, while Abbe numbers were about a quarter too high, and absorption near the edge was often only half the measured."}, "notes": ["The remaining notes are on the crystal's structure and ground state.", "The gap in r²SCAN is typically 20 to 30% too narrow, by our tests."], "caution": "Some of these results are doubtful; see the notes after them.", "structure": {"cell": {"a": 12.225, "c": 6.882}, "sites": [["Na", "2a", 0, 0, 0.0114], ["Ba", "8d", 0.0212, 0.2737, 0.3514], ["Al", "4c", 0.2057, 0.2057, 0.8443], ["B", "4c", 0.2724, 0.2724, 0.2161], ["B", "4c", 0.3192, 0.3192, 0.5483], ["B", "8d", 0.0308, 0.7699, 0.8137], ["O", "4c", 0.2037, 0.2037, 0.0999], ["O", "4c", 0.2513, 0.2513, 0.4234], ["O", "4c", 0.3006, 0.3006, 0.7507], ["O", "8d", 0.0599, 0.802, -0.0003], ["O", "8d", 0.0749, 0.2379, 0.7568], ["O", "8d", 0.11, 0.7494, 0.6767], ["Br", "2a", 0, 0, 0.4292], ["Br", "4b", 0, 0.5, 0.0845]], "relaxed_in": "r²SCAN", "starting_structure": "a measured one from the Crystallography Open Database"}, "values": {"refractive_index_at_long_wavelengths": 1.71, "electronic_permittivity": 2.91, "refractive_index_at_589_nm": 1.73, "refractive_index_at_589_nm_by_polarisation": {"across c": 1.72, "along c": 1.73}, "birefringence_at_long_wavelengths": 0.011, "birefringence_at_589_nm": 0.011, "abbe_number": 53, "onset_of_direct_absorption_at_1_per_μm_eV": 6.07, "onset_above_band_gap_eV": 1.07, "onset_of_direct_absorption_at_10_per_μm_eV": 7.06, "direct_absorption_at_589_nm_per_μm": 0, "efficiency_of_an_ideal_solar_cell_0.5_μm_thick_by_direct_absorption_percent": 0.0}, "ground_state": {"method": "r²SCAN", "program": "dft", "energy_above_hull_meV_per_atom": 0, "magnetic_order": "none"}, "notes_on_the_results": {"notes": ["Every transition is moved up by 0.66 eV, which makes the least direct gap 5.00 eV, as in HSE06. That is also its band gap.", "The transition across r²SCAN's least direct gap, at Γ, is weak: its Kane energy 2|p|²/m is 0.34 eV, as a mean over polarisations (0.00 across c and 1.0 along c). That is summed over the 2 transitions within about 0.03 eV of the lowest. The first transition at that point whose mean Kane energy is 1 eV or more lies 1.32 eV higher.", "Direct absorption that is under 1 per μm, but can still matter in a thick piece, begins at the least direct gap of 5.00 eV.", "Some polarisation reaches 1 per μm at 5.27 eV, but from 5.40 to 5.79 eV none does, and only at 6.56 eV do they all. By axis, it is first reached at 6.56 eV across c and 5.27 eV along c. In between, the strongest absorption falls back to 0.36 per μm, at 5.72 eV.", "Up to 12 eV, the mean ε₂, smoothed by 0.1 eV, has a peak of 3.9 at 9.3 eV.", "A weaker band lies below the main absorption, and the onset at 1 per μm may be either's.", "The onsets share the error of HSE06's gap. In our tests on crystals other than halides to which it gave 4 to 6 eV, HSE06 missed 14 measured band gaps by 0.4 eV on average, nearly always too narrow, and 28 edges of absorption by as much, either way."]}, "run_times": {"this_property": ["HSE06 single point with band energies (72 atoms, 4 k-points, bands at 2 k-points): 47 s on 32 vCPUs (AMD EPYC).", "r²SCAN single point with independent-particle optics (72 atoms, 16 k-points, 465 bands, k·p interpolation between the k-points): 2.0 min on 16 vCPUs (AMD EPYC).", "r²SCAN single point with independent-particle optics (72 atoms, 16 k-points, 1 k-point for the optics, 164 empty bands): 56 s on 16 vCPUs (AMD EPYC).", "Together these used 72 vCPU-minutes."]}}